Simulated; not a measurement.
{"formula": "Ba2ZnGe2O7", "space_group": "P-42_1m", "property": "relaxed structure and formation energy", "method": {"name": "r²SCAN", "program": "dft", "known_error": "On oxides and halides in our tests, it missed measured formation enthalpies by 0.07 eV per atom and volumes by 1% on average. Its competing phases and elements may have used any of our builds. Put on one zero, their energies agreed within 0.13 meV per atom in nine of ten, but about one magnetic run in fifty ended in another state."}, "notes": ["A learned potential took the relaxation's first steps, and DFT finished it. No distortion of lower symmetry was looked for, except any that an order of spins or orbitals brings, so the crystal may be unstable against one.", "The hull is built from a list of measured and predicted phases of these elements, in the same method. Most of those were relaxed by a learned potential and then loosely by DFT, which in a few left the potential's cell as it was.", "A label such as O1 counts that element's sites, in the structure's order.", "The formation energy is relative to bcc Ba, hcp Zn, diamond Ge and O₂ molecules.", "Our list of phases has no other structure of this formula, so none was compared.", "The gap in r²SCAN is typically 20 to 30% too narrow, by our tests."], "structure": {"cell": {"a": 8.364, "c": 5.574}, "sites": [["Ba", "4e", 0.1652, 0.6652, 0.4924], ["Zn", "2a", 0, 0, 0], ["Ge", "4e", 0.3587, 0.8587, 0.0387], ["O", "2c", 0, 0.5, 0.8421], ["O", "4e", 0.3614, 0.8614, 0.7295], ["O", "8f", 0.0798, 0.183, 0.8134]], "relaxed_in": "r²SCAN", "before_relaxation": {"source": "a calculated one from the Materials Project", "space_group": "P-42_1m", "cell": {"a": 8.483, "c": 5.645}, "sites": [["Ba", "4e", 0.1652, 0.6652, 0.4926], ["Zn", "2a", 0, 0, 0], ["Ge", "4e", 0.3588, 0.8588, 0.0388], ["O", "2c", 0, 0.5, 0.8419], ["O", "4e", 0.361, 0.861, 0.7305], ["O", "8f", 0.0796, 0.1839, 0.8128]]}}, "values": {"formation_energy_eV_per_atom": -2.381, "energy_above_hull_meV_per_atom": 0, "cohesive_energy_eV_per_atom": 5.15, "band_gap_eV": 3.78, "gap_is_direct": false, "least_direct_gap_eV": 3.97, "density_g_per_cm3": 5.09, "volume_Å3_per_atom": 16.25, "magnetic_order": "none", "dimensions_of_bonding": 3, "is_polar": false, "nearest_neighbours_Å": {"Ge–O": 1.72, "Zn–O": 1.97, "Ba–O": 2.67}, "neighbours": {"Ba": "8 O at 2.67 to 3.00 Å", "Zn": "4 O at 1.97 Å [ZnO₄ tetrahedron, angles 106 to 116°]", "Ge": "4 O (1 at 1.72, 2 at 1.76 and 1 at 1.80 Å) [GeO₄ tetrahedron, angles 101 to 118°]", "O1": "2 Ge at 1.80 Å (137° apart) and 2 Ba at 2.76 Å", "O2": "1 Ge at 1.72 Å and 3 Ba (1 at 2.67 and 2 at 2.83 Å)", "O3": "1 Ge at 1.76 Å, 1 Zn at 1.97 Å (Ge–O–Zn 120°) and 2 Ba at 2.73 and 3.00 Å"}, "shortest_distances_of_other_pairs_Å": {"Zn–Ge": 3.23, "Ge–Ge": 3.34, "Ba–Ge": 3.41, "Ba–Ba": 3.91}, "lowest_mixture_of_other_formulas": [{"formula": "BaZnGeO4", "space_group": "P6_3", "share_of_atoms": 0.583, "formation_energy_eV_per_atom": -2.257, "structure_is_from": "the Materials Project"}, {"formula": "BaGeO3", "space_group": "C2/c", "share_of_atoms": 0.417, "formation_energy_eV_per_atom": -2.502, "structure_is_from": "OQMD"}], "energy_above_that_mixture_meV_per_atom": -22}, "notes_on_the_results": {"notes": ["Through its 8 O, Ba shares a face with 1 Ba, edges with 4 Ba and 3 Ge, and corners with 4 Zn and 3 Ge. Through its 4 O, Zn shares corners with 8 Ba and 4 Ge. Through its 4 O, Ge shares edges with 3 Ba, and corners with 3 Ba, 2 Zn and 1 Ge (Ge–O–Ge 137°).", "The relaxed crystal is itself among the listed phases, one from the Materials Project, and the Materials Project or the COD lists a sample in its space group.", "No moments survive from a start with parallel spins.", "The band gap is indirect, from Z to Γ. The least direct gap lies at Γ."]}, "run_times": {"relaxation_and_ground_state": ["r²SCAN single point (24 atoms, 24 k-points, spin-polarised): 22 s on 4 vCPUs (AMD EPYC).", "r²SCAN single point (24 atoms, 175 k-points): 14 s on 16 vCPUs (AMD EPYC).", "r²SCAN relaxation (24 atoms, 24 k-points, 4 steps): 25 s on 4 vCPUs (AMD EPYC).", "r²SCAN single point with band energies (24 atoms, 24 k-points, bands at 25 k-points): 14 s on 16 vCPUs (AMD EPYC).", "r²SCAN single point with band energies (24 atoms, 24 k-points, bands at 6 k-points): 18 s on 4 vCPUs (AMD EPYC).", "Together these used 12 vCPU-minutes."]}}